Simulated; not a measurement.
{"formula": "NiCu", "space_group": "Cm", "property": "altermagnetism and spin splitting", "method": {"name": "r²SCAN", "program": "dft", "known_error": "Its classing of a given order agreed with a second analysis for all 137 antiferromagnets in our tests, so it is as sure as the calculated order and structure."}, "notes": ["The remaining notes are on the crystal's structure and ground state.", "r²SCAN can give a metal moments that are too large, or that the real one lacks, and can choose the wrong order."], "caution": "The crystal's structure or ground state is in some doubt; see the notes after the results.", "values": {"is_altermagnet": false, "largest_spin_moment_within_a_sphere_μB": 0.58}, "structure": {"cell": {"a": 9.322, "b": 2.478, "c": 5.893, "beta": 105.48}, "sites": [["Ni", "2a", 0, 0, 0], ["Ni", "2a", 0.0546, 0, 0.6107], ["Ni", "2a", 0.3972, 0, 0.2777], ["Cu", "2a", 0.3348, 0, 0.6661], ["Cu", "2a", 0.6703, 0, 0.3323], ["Cu", "2a", 0.7232, 0, 0.9448]], "relaxed_in": "r²SCAN", "starting_structure": "a calculated one from the Alexandria database"}, "ground_state": {"method": "r²SCAN", "program": "dft", "energy_above_hull_meV_per_atom": 65, "magnetic_order": "antiferromagnetic", "kind_of_order_is_decided_in_this_method": false}, "notes_on_the_results": {"notes": ["In the calculated order, spins are parallel out to 3.50 Å, and opposed in all of the Ni1–Ni3 pairs at 3.63 Å and in all of the Ni2–Ni3 pairs at 4.17 Å. An element's sites are numbered as they come in the structure. The real crystal's pattern can be another.", "It isn't an altermagnet, since a translation takes one spin's atoms to the other's, which makes the two spins' bands the same at every k-point. None of the orders that were searched is one.", "The remaining notes are on the crystal's structure and ground state.", "Another structure of this formula, one from the Materials Project in space group R-3m, lies 26 meV per atom below the crystal.", "The magnetic order is undecided, since the lowest states are too close to rank with confidence."]}}